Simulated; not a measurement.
{"formula": "Nb3S5", "space_group": "P1", "property": "surface energy and work function", "of": {"face": "(2 1 -2)", "terminations": ["2 Nb (out of 5 Nb), with 5 S at 1.74 Å beneath it as cut", "3 Nb (out of 5 Nb), with NbS5 at 0.20 Å beneath it as cut"]}, "method": {"name": "r²SCAN on a slab", "program": "dft", "known_error": "In our r²SCAN tests, work functions were 0.2 eV too low on average and up to 0.7 (37 faces of 16 crystals), and five elements' mean surface energies within 21% of measurement; compounds' are untested."}, "notes": ["Those differ slightly, which adds to the error of any difference between the runs, and can by itself fail a check.", "The surface stress is rough: in our test on one face of a metal, it went from 0.8 to 1.9 N/m with the mesh and the thickness.", "The cut shares one plane's atoms unevenly between the two sides, and a face that ends in a whole plane can have very different values.", "The cut breaks 16.2 Nb–S (2.37 to 2.56 Å) and 14.7 Nb–Nb (3.23 to 3.43 Å) bonds per nm², for the two new faces together.", "The slab's two sides differ, so its energy and stress are their means, and any pair of numbers is in the order of the terminations.", "The slab is bare and stoichiometric. A learned potential (PET-OMat) chose its cut and starting positions, from which r²SCAN relaxed it, with its middle held. A reconstruction may have been missed, and no other thickness was tried."], "caution": "Some of these results are doubtful; see the notes after them.", "structure": {"cell": {"a": 5.837, "b": 7.149, "c": 7.919, "alpha": 108, "beta": 97.22, "gamma": 105.69}, "sites": [["Nb", "1a", 0, 0, 0], ["Nb", "1a", 0.0749, 0.3158, 0.7797], ["Nb", "1a", 0.198, 0.3944, 0.4002], ["Nb", "1a", 0.4052, 0.7924, 0.7971], ["Nb", "1a", 0.5998, 0.1948, 0.1931], ["Nb", "1a", 0.8027, 0.5901, 0.5963], ["S", "1a", 0.0358, 0.6514, 0.9101], ["S", "1a", 0.1035, 0.9506, 0.6919], ["S", "1a", 0.2344, 0.0426, 0.2971], ["S", "1a", 0.3026, 0.3556, 0.0934], ["S", "1a", 0.4515, 0.4376, 0.7014], ["S", "1a", 0.5008, 0.7468, 0.4949], ["S", "1a", 0.6345, 0.8435, 0.0995], ["S", "1a", 0.7029, 0.1535, 0.8904], ["S", "1a", 0.8197, 0.224, 0.4875], ["S", "1a", 0.9032, 0.5509, 0.2964]], "relaxed_in": "r²SCAN", "starting_structure": "a calculated one from the Materials Project", "slab": {"atoms": 80, "thickness_A": 11.4, "surface_cell": {"a": 9.23, "b": 14.04, "gamma": 89.7}}}, "values": {"mean_surface_energy_J_per_m2": 1.33, "work_function_eV": [3.6, 5.1], "mean_tensile_surface_stress_averaged_over_directions_N_per_m": 0.9, "outer_atoms_move_out_from_slab_middle_A": [{"Nb": {"least": -0.35, "greatest": -0.17}}, {"Nb": {"least": -0.25, "greatest": -0.15}}]}, "ground_state": {"method": "r²SCAN", "program": "dft", "energy_above_hull_meV_per_atom": 0, "magnetic_order": "none"}, "notes_on_the_results": {"notes": ["Relaxing forms new Nb–S bonds of 2.38 Å in place of severed ones.", "It moves S atoms by up to 2.4 Å, so the values are of a face that has rearranged, and may no longer end as it was cut.", "Another cut of this face gives 1.33 J/m², as the mean of its two sides.", "The remaining notes are on the crystal's structure and ground state.", "The ground state's bands, in r²SCAN, touch or overlap only slightly, and that functional can close a real gap."]}, "run_times": {"this_property": ["The learned potential PET-OMat, first guess at the structure, which DFT may not use (16 atoms): 11 s on 4 vCPUs (Intel Xeon).", "The learned potential PET-OMat, screening and relaxations of candidate slabs, 3 runs (at most 112 atoms): from 74 s (1 face) to 6.1 min (22 faces) on 16 vCPUs (AMD EPYC), summing to 8.7 min.", "r²SCAN relaxation in a fixed cell, 4 runs (cell with vacuum): from 71 s (32 atoms, 35 k-points, 6 steps) to 4.0 min (80 atoms, 15 k-points, 8 steps) on 16 vCPUs (AMD EPYC), summing to 10 min.", "r²SCAN single point, 8 runs: from 64 s (16 atoms, 770 k-points) to 2.9 min (80 atoms, 28 k-points, cell with vacuum) on 16 vCPUs (AMD EPYC), summing to 15 min.", "r²SCAN relaxation in a fixed cell, 2 runs (80 atoms, 12 k-points, cell with vacuum): 46 min (12 steps) and 59 min (15 steps) on 16 vCPUs (AMD EPYC).", "r²SCAN single point, 2 runs (80 atoms, 24 k-points, cell with vacuum): 9.8 to 10 min each on 16 vCPUs (AMD EPYC).", "Together these used 42 vCPU-hours.", "These runs were for 6 cuts of its faces together."]}}